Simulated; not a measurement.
{"formula": "Sr2ScPd3As4", "space_group": "P-4m2", "property": "Bader charges", "method": {"name": "r²SCAN, with Bader's analysis of the density", "program": "our DFT code", "known_error": "In our tests on over 100 crystals, our DFT code's and VASP's mean charges of an element differed by 0.01 e in the median, and by about 0.3 e at most, in perchlorates, where our DFT code's match a calculation with all the electrons."}, "notes": ["Sites are numbered by element in the order of the structure's list, and are given only where an element's atoms differ by 0.05 e or more.", "A Bader charge is not an oxidation state: in a salt it's usually smaller, and in an alloy it also counts how the atoms share the space.", "Our own script averages the atoms' charges, and gives any maximum of the density on a bond between two like atoms of a non-metal or metalloid to those atoms.", "Electrons between the atoms, as in an electride, count as an atom's unless the density has a maximum there."], "values": {"mean_charges_e": {"Sr": 1.43, "Sc": 1.57, "Pd": -0.51, "As": -0.73}, "charges_of_unlike_sites_e": {"Pd1": -0.63, "Pd2": -0.45, "As1": -0.25, "As2": -0.25, "As3": -1.2}, "mean_basin_volumes_Å3": {"Sr": 18.8, "Sc": 12.0, "Pd": 21.3, "As": 23.9}}, "structure": {"cell": {"a": 4.413, "c": 10.725}, "sites": [["Sr", "2g", 0, 0.5, 0.2668], ["Sc", "1a", 0, 0, 0], ["Pd", "1b", 0.5, 0.5, 0], ["Pd", "2g", 0, 0.5, 0.6141], ["As", "1c", 0.5, 0.5, 0.5], ["As", "1d", 0, 0, 0.5], ["As", "2g", 0, 0.5, 0.8576]], "relaxed_in": "r²SCAN", "starting_structure": "a calculated one from the Alexandria database"}, "ground_state": {"method": "r²SCAN", "program": "our DFT code", "energy_above_hull_meV_per_atom": 76, "magnetic_order": "none"}, "run_times": {"this_property": ["Our DFT code, r²SCAN single point with Bader charges (10 atoms, 432 k-points): 36 s on 4 vCPUs (AMD EPYC)."]}}